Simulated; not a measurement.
{"formula": "FeRhPt3", "space_group": "Cmcm", "property": "orbital make-up of the electronic states", "method": {"name": "r²SCAN, with Löwdin's projections of the states", "program": "our DFT code", "known_error": "In our tests on 61 crystals, our DFT code and VASP agreed within 0.05 eV on a centre and 1 point on a share nine times in ten, but another choice of orbitals often changes a share by 10 to 60% of itself, and typically moves a centre by 0.1 eV, or by 0.3 for an early metal's d and 0.7 for a metal's p."}, "notes": ["Our DFT code projects the states on free atoms' orbitals, made orthogonal by Löwdin's method, and our own script averages over energy, so counts and shares are approximate.", "A shell's centre is the mean energy of the middle 80% of its filled states, over all its element's atoms, and its marks are the means around their 10% and 90% points. Its count includes its share of the bonds, so a formally empty shell has one too.", "Energies are from the Fermi level, and states are counted down to −12 eV. A shell may have gaps between its marks, so its centre is a mean and needn't be a level. Weight in a distant band can pull a mark far out, and the centre too.", "Densities of states are of both spins, and are converged to about 5%, except beside narrow peaks and in dips. Those at the Fermi level are averaged over about 0.1 eV, so beside a steep edge they take in its tail.", "The rest of the states lies in shells that aren't named, such as most elements' outer s, or in no orbital, as between the atoms. Most metals' empty p shells aren't projected on, so their neighbours' counts and shares take in part of that weight.", "These states are calculated without spin–orbit coupling, which would split Pt 5d.", "The remaining notes are on the crystal's structure and ground state.", "r²SCAN puts the magnetic metals Cr, Fe and Co too low in energy beside many of their compounds, so one that has been made can seem unstable, most of all where that element is among its competing phases.", "The magnetic orders were compared without spin–orbit coupling, which is strong on Rh, and can change which is lowest.", "r²SCAN can give a metal moments that are too large, or that the real one lacks, and can choose the wrong order."], "structure": {"cell": {"a": 3.871, "b": 19.517, "c": 3.847}, "sites": [["Fe", "4c", 0, 0.1502, 0.25], ["Rh", "4c", 0, 0.3492, 0.25], ["Pt", "4c", 0, 0.5529, 0.25], ["Pt", "4c", 0, 0.7504, 0.25], ["Pt", "4c", 0, 0.9454, 0.25]], "relaxed_in": "r²SCAN", "starting_structure": "a calculated one from the Alexandria database"}, "values": {"filled_shells": {"Fe 3d": {"electrons_per_atom": 6.4, "centre_eV": -3.89, "lower_mark_eV": -5.9, "upper_mark_eV": -1.2}, "Rh 4d": {"electrons_per_atom": 8.3, "centre_eV": -2.8, "lower_mark_eV": -5.7, "upper_mark_eV": -0.7}, "Pt 5d": {"electrons_per_atom": 9.0, "centre_eV": -3.6, "lower_mark_eV": -6.1, "upper_mark_eV": -1.0}}, "states_at_the_fermi_level_per_eV_per_atom": 0.68, "mean_states_per_eV_per_atom_in_ranges_from_the_fermi_level": {"−1.5 to 0 eV": 1.15, "−0.3 to 0 eV": 0.75, "0 to 0.3 eV": 0.65, "0 to 1.5 eV": 0.9}, "shares_at_the_fermi_level_percent": {"Pt 5d": 51, "Rh 4d": 28, "Fe 3d": 11, "the rest": 11}, "states_at_the_fermi_level_per_eV_per_atom_of_its_element": {"Fe 3d": 0.36, "Rh 4d": 0.94, "Pt 5d": 0.57}}, "ground_state": {"method": "r²SCAN", "program": "our DFT code", "energy_above_hull_meV_per_atom": 11, "magnetic_order": "ferromagnetic"}, "notes_on_the_results": {"notes": ["Within 1.5 eV of the Fermi level the density of states, per eV and atom and averaged over about 0.1 eV, is highest (1.64) at −1.15 eV. Within 1.5 eV of the Fermi level it is lowest (0.64) at +0.20 eV."]}, "run_times": {"this_property": ["Our DFT code, r²SCAN single point with density of states (10 atoms, 9×9×9 k-mesh, 17×17×17 k-mesh for the density of states, spin-polarised): 2.0 min on 16 vCPUs (AMD EPYC)."]}}